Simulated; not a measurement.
{"material": "amorphous Ta₂O₅ on monolayer MoTe₂", "family": "amorphous insulators on monolayer channels", "design": {"channel": "MoTe2", "host": "Ta", "guest": null, "share": 0.1, "nitrogen": 0}, "what": "band alignment of amorphous Ta₂O₅ and monolayer MoTe₂, as the mean of 16 stacks", "method": "A stack is periodic, with one perfect trigonal prismatic sheet of 12 formula units between the two faces of a film of the insulator. The film was melted and quenched alone by the learned potential PET-MAD, with every mass set to 25 u, and four hydrogens on each face, which extra anions balance (two H₂O in an oxide). Restraints kept it within 21 Å, the anions apart, and each hydrogen on an anion near its face. That potential, with D3's dispersion, laid the sheet on the film and set the stack's height. Then r²SCAN+rVV10 relaxed its atoms for up to about eight steps at Γ, and r²SCAN at one other k-point lined up the sheet and the film's middle by the potentials at their atoms. The insulator's edges are medians over 6 cells of the glass alone, which PET-MAD quenched and r²SCAN relaxed. They are from PBE0 with 1/ε∞ of exact exchange, in one snapshot of PET-MAD's zero-point and 300 K vibrations. The sheet is cut from the 2H crystal, as r²SCAN+rVV10 relaxes that. Its edges are the free sheet's in HSE06, each moved as spin–orbit coupling moves r²SCAN's. The code is our DFT code, but for the crystal, the spin–orbit shifts and the glass's ε∞, which are VASP's. The optical permittivity is from r²SCAN in VASP.", "check_against_measurements": {"summary": "This method failed its check, against 20 barriers for holes by photoemission on MoS₂ and WS₂ of one or more layers. A change of insulator was 1.31 eV off (root mean square), where 0.5 was allowed and predicting no change gives 1.28. The values were 1.0 eV off, and the worst, one each of TiO₂ and ZnO, 2.5 eV. Three changes of channel on silica were 0.95 eV off, against 0.57. Six conduction edges by internal photoemission were from 0.4 eV too low to 1.4 eV too high. These figures are from before hydrogen was tethered to the anions in the melt. The channel's gap, which the barrier for electrons subtracts, is unchecked, as are the density, the permittivity and the bonds.", "properties": {}}, "caveats": ["The barriers rest on the dipoles of the film's faces, which the potential and the assumed amount of hydrogen set, and the standard errors leave that out. The potential feels no long-range field, and nothing keeps a film unpolarised. So a stack's barriers are for the film's middle, between faces whose own can differ by 2 eV. An insulator that is grown on a sheet may meet it quite differently, and its screening of the sheet's gap isn't included.", "A stack has a gap if r²SCAN gives it over 0.3 eV at its one k-point. The others are averaged in, and the mean is unsound if they are the majority.", "By our own rule, a cell is partly crystallised if its cations' strongest Bragg peak is over half a perfect crystal's. Glassy ones have 0.15 to 0.4 of it, and some lie between.", "The hybrid's gaps of these glasses can miss those of real films by about 2 eV either way. Silica's is 9.9 eV against a measured 8.9 (Afanas'ev and Stesmans, 2000).", "The quick quench leaves defects in some films, such as molecules of water, or silicon with under four anions."], "percent_of_stacks_with_a_gap": 100.0, "channel_gap_ev": 1.373, "values": {"electron_barrier_ev": 0.472, "hole_barrier_ev": 3.834, "insulator_gap_ev": 5.679, "density_g_cm3": 6.855, "optical_permittivity": 3.909}, "standard_errors_of_sampling": {"electron_barrier_ev": 0.089, "hole_barrier_ev": 0.097, "insulator_gap_ev": 0.109, "density_g_cm3": 0.17, "optical_permittivity": 0.118}, "standard_deviation_between_stacks_ev": 0.293, "with_the_glass_edges_from": {"r2scan": {"electron_barrier_ev": -0.25, "hole_barrier_ev": 2.889}, "hse06": {"electron_barrier_ev": 0.129, "hole_barrier_ev": 3.566}, "dielectric_dependent_pbe0_at_rest": {"electron_barrier_ev": 0.514, "hole_barrier_ev": 3.993}}, "partly_crystallised_but_counted_with_the_rest": {"stacks": "0 of 16", "cells_of_the_glass": "0 of 6"}, "estimate_for_four_sheets": {"how": "No such stack was calculated. Four free sheets' edges are placed by the potentials at their outermost sheet's atoms, in the monolayer's line-up. They are from a 6×6 k-mesh, which can widen the gap by about 0.1 eV.", "electron_barrier_ev": 0.492, "hole_barrier_ev": 3.827, "channel_gap_ev": 1.36}, "definitions": "The barrier for holes is the channel's valence edge less the insulator's, and that for electrons is the insulator's conduction edge less the channel's. By our own rule, the glass's valence edge passes over one filled level for every 20 anions, which in oxides usually puts it 0.2 to 0.7 eV under the highest, and with nitrogen can put it further. Its conduction edge passes over up to as many empty levels that are spread over fewer than ten atoms.", "run_times": ["r²SCAN and HSE06 on the channel in our DFT code, 2 runs (3 to 12 atoms): 17 to 235 s each on 16 vCPUs (AMD EPYC, Intel Xeon).", "melt, quench and vibrations of the glass with PET-MAD, 6 runs (98 atoms): 900 to 1,981 s each on 4 vCPUs (AMD EPYC, Intel Xeon).", "r²SCAN relaxation of the glass in our DFT code, 6 runs (98 atoms): 135 to 507 s each on 16 vCPUs (AMD EPYC, Intel Xeon).", "levels of the glass in our DFT code, once with HSE06 and twice with dielectric-dependent PBE0, 6 runs (98 atoms): 205 to 414 s each on 16 vCPUs (AMD EPYC).", "melt and quench of the film with PET-MAD, 16 runs (145 atoms): 1,955 to 2,826 s each on 4 vCPUs (AMD EPYC).", "relaxation of the sheet on the film with PET-MAD and D3, 16 runs (181 atoms): 426 to 715 s each on 4 vCPUs (AMD EPYC).", "r²SCAN+rVV10 relaxation of the stack in our DFT code, 16 runs (181 atoms): 100 to 354 s each on 16 vCPUs (AMD EPYC, Intel Xeon)."]}